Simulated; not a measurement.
{"formula": "Ge2SeS", "space_group": "R3m", "property": "large polarons", "method": {"name": "r²SCAN+rVV10, by Fröhlich's model and Feynman's solution of it, from the band masses, the Born charges and the vibrations at Γ, with the response to a field in r²SCAN", "program": "dft", "known_error": "In our tests on six simple semiconductors and halides, the electrons' coupling lay within 20% of the value that follows from measurements in five (listed by Devreese, arXiv:cond-mat/0004497) and was half of it in CuCl (whose measured phonon we took from memory), and holes, edges of d or f bands and compounds of Pb, Bi or Po weren't tested."}, "notes": ["Spin–orbit coupling is left out. Where an edge is made of the levels of Se, other than s levels, it can change that carrier's mass severalfold, and the other values change with the mass.", "Masses are in electron masses, at the polar phonons' energy from each band edge, and α is the Fröhlich coupling. The model leaves out short-range forces, which can trap a carrier whatever its α.", "Here k is in the reciprocal vectors of the cell that is given."], "caution": "Some of these results are doubtful; see the notes after them.", "structure": {"cell": {"a": 3.591, "c": 26.787}, "sites": [["Ge", "3a", 0, 0, 0], ["Ge", "3a", 0, 0, 0.164], ["Se", "3a", 0, 0, 0.5513], ["S", "3a", 0, 0, 0.3819]], "relaxed_in": "r²SCAN+rVV10", "starting_structure": "a calculated one from the Alexandria database"}, "values": {"electron_frohlich_coupling": 0.38, "electron_polaron_binding_meV": 12, "electron_polaron_mass_m_e": 0.36, "hole_frohlich_coupling": 0.578, "hole_polaron_binding_meV": 18, "hole_polaron_mass_m_e": 0.58, "mean_longitudinal_polar_phonon_meV": 32}, "ground_state": {"method": "r²SCAN+rVV10", "program": "dft", "energy_above_hull_meV_per_atom": 96, "magnetic_order": "none"}, "notes_on_the_results": {"notes": ["ε∞ is 8.35 and ε₀ is 11.5, and 1/ε∞ − 1/ε₀, as a mean over directions, is 0.0305. The longitudinal polar modes that screen most lie between 25 and 35 meV.", "Electrons, at a point near k = (0.41, 0, 0.83): the conductivity mass is 0.34, and α uses ⟨√m⟩² = 0.36. Summed over the polar modes, α is 0.38, and with a mean phonon of 32 meV the length √(ħ/2mω) is 18.3 Å. The polaron is bound by 12.1 meV, and its mass is 0.36. By direction and band, the masses run from about 0.22 to 0.72 or more, so one mass stands for them only roughly.", "Holes, at a point near k = (0.03, 0.03, 0): the conductivity mass is 0.50, and α uses ⟨√m⟩² = 0.73. Summed over the polar modes, α is 0.58, and with a mean phonon of 32 meV the length √(ħ/2mω) is 12.9 Å. The polaron is bound by 18.4 meV, and its mass is 0.58. With the band's anisotropy, the coupling is taken to add to the polaron's mass as α = 0.84 would in a round band. By direction and band, the masses run from about 0.18 to 2.8 or more, so one mass stands for them only roughly.", "With so narrow a calculated gap, ε∞ and a light band's mass can be far off, and the polarons' values with them.", "The remaining notes are on the crystal's structure and ground state.", "Another structure of this formula, one from the Materials Project in space group Pmc2_1, lies 65 meV per atom below the crystal.", "In r²SCAN+rVV10, a gap as narrow as this crystal's is often half the real one, or less."]}, "run_times": {"this_property": ["r²SCAN+rVV10 finite-difference Γ-point phonons with their ground state (4 atoms, 338 k-points): 39 s on 16 vCPUs (AMD EPYC).", "r²SCAN DFPT permittivity and Born charges with their ground state (4 atoms, 338 k-points, further k-points of its own for the field's response): 65 s on 4 vCPUs (AMD EPYC).", "r²SCAN+rVV10 single point with band energies, 4 runs (4 atoms, 338 k-points): from 9 s (bands at 1 k-point) to 26 s (bands at 197 k-points) on 4 vCPUs, summing to 66 s.", "Together these used 19 vCPU-minutes."]}}